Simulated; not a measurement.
{"formula": "Ca2Mg3Ag2", "space_group": "C2/m", "property": "relaxed structure and formation energy", "method": {"name": "r²SCAN", "program": "dft", "known_error": "On alloys and other crystals with few anions or none in our tests, it missed measured formation enthalpies by 0.05 eV per atom and volumes by 1.5% on average. Its competing phases and elements may have used one too. Put on one zero, their energies agreed within 0.13 meV per atom in nine of ten, but about one magnetic run in fifty ended in another state."}, "notes": ["A learned potential took the relaxation's first steps, and DFT finished it. No distortion of lower symmetry was looked for, except any that an order of spins or orbitals brings, so the crystal may be unstable against one.", "The hull is built from a list of measured and predicted phases of these elements, in the same method. Most of those were relaxed by a learned potential and then loosely by DFT, which in a few left the potential's cell as it was.", "In our tests the cohesive energies of 22 transition metals missed by 0.4 eV per atom on average, and a compound carries its elements' errors in proportion.", "The states at the Fermi level are averaged over about 0.1 eV.", "A label such as Mg1 counts that element's sites, in the structure's order.", "The formation energy is relative to fcc Ca, hcp Mg and fcc Ag.", "Our list of phases has no other structure of this formula, so none was compared."], "structure": {"cell": {"a": 10.815, "b": 4.512, "c": 7.769, "beta": 114}, "sites": [["Ca", "4i", 0.3587, 0, 0.2182], ["Mg", "2a", 0, 0, 0], ["Mg", "4i", 0.1358, 0, 0.4391], ["Ag", "4i", 0.3589, 0, 0.7967]], "relaxed_in": "r²SCAN", "before_relaxation": {"source": "a calculated one from the Alexandria database", "space_group": "C2/m", "cell": {"a": 10.771, "b": 4.574, "c": 7.761, "beta": 113.62}, "sites": [["Ca", "4i", 0.3582, 0, 0.2186], ["Mg", "2a", 0, 0, 0], ["Mg", "4i", 0.1328, 0, 0.4389], ["Ag", "4i", 0.3571, 0, 0.7956]]}}, "values": {"formation_energy_eV_per_atom": -0.233, "energy_above_hull_meV_per_atom": 3, "cohesive_energy_eV_per_atom": 2.38, "band_gap_eV": 0.0, "states_at_fermi_level_per_eV_per_atom": 0.46, "unenhanced_sommerfeld_coefficient_mJ_per_K2_per_mol_of_atoms": 1.09, "density_g_per_cm3": 3.54, "volume_Å3_per_atom": 24.74, "magnetic_order": "none", "dimensions_of_bonding": 3, "is_polar": false, "nearest_neighbours_Å": {"Mg–Ag": 2.82, "Ca–Ag": 3.1}, "neighbours": {"Ca": "4 Ag (1 at 3.10, 2 at 3.23 and 1 at 3.28 Å), 8 Mg at 3.47 to 3.58 Å and 2 Ca at 3.95 Å", "Mg1": "4 Ag at 2.82 Å, 2 Mg at 3.12 Å and 6 Ca (4 at 3.52 and 2 at 3.55 Å) [distorted icosahedron]", "Mg2": "3 Ag (1 at 2.84 and 2 at 2.92 Å), 4 Mg (1 at 3.12, 2 at 3.19 and 1 at 3.43 Å) and 5 Ca (2 at 3.47, 1 at 3.48 and 2 at 3.58 Å) [distorted cuboctahedron]", "Ag": "5 Mg (2 at 2.82, 1 at 2.84 and 2 at 2.92 Å), 4 Ca (1 at 3.10, 2 at 3.23 and 1 at 3.28 Å) and 1 Ag at 3.38 Å"}, "lowest_mixture_of_other_formulas": [{"formula": "CaMg2Ag", "space_group": "Cmcm", "share_of_atoms": 0.571, "formation_energy_eV_per_atom": -0.213, "structure_is_from": "OQMD"}, {"formula": "CaMgAg", "space_group": "Pnma", "share_of_atoms": 0.429, "formation_energy_eV_per_atom": -0.267, "structure_is_from": "OQMD"}], "energy_above_that_mixture_meV_per_atom": 3}, "notes_on_the_results": {"notes": ["The relaxed crystal is itself among the listed phases, one from Alexandria.", "No moments survive from a start with parallel spins."]}, "run_times": {"relaxation_and_ground_state": ["The learned potential PET-MAD, first guess at the structure, which DFT may not use (7 atoms): 11 s on 4 vCPUs (Intel Xeon).", "r²SCAN single point, 3 runs (7 atoms): from 11 s (192 k-points, light settings) to 17 s (192 k-points, spin-polarised, light settings) on 4 vCPUs (AMD EPYC), summing to 41 s.", "r²SCAN single point (7 atoms, 525 k-points): 11 s on 16 vCPUs (AMD EPYC).", "r²SCAN relaxation, 2 runs (7 atoms): 9 s (240 k-points, 4 steps) and 14 s (525 k-points, 5 steps) on 16 vCPUs (AMD EPYC).", "r²SCAN single point with band energies (7 atoms, 288 k-points, bands at 386 k-points): 20 s on 16 vCPUs (AMD EPYC).", "Together these used 18 vCPU-minutes."]}}